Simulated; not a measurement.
{"formula": "La2HgS4", "space_group": "C2/m", "property": "electric field gradients and quadrupole couplings", "method": {"name": "r²SCAN+rVV10", "program": "dft", "known_error": "These runs use's own PAW data, which differ from the ground state's."}, "notes": ["The gradients are for atoms at rest. Vzz is the tensor's principal value of largest size. A coupling is the size of eQVzz/h, for the isotope's tabulated quadrupole moment Q (Stone, IAEA, INDC(NDS)-0833, 2021). A site's number counts its element's sites in the structure's order.", "Spin–orbit coupling is left out, which can move the gradients at and beside Hg. In our tests it moved some heavy elements' by next to nothing, and Bi's in Bi₂Se₃ by over half.", "We haven't compared a gradient at Hg with measurement, so the known error doesn't cover it.", "The remaining notes are on the crystal's structure and ground state.", "The gap in r²SCAN+rVV10 is typically 20 to 30% too narrow, by our tests."], "caution": "Some of these results are doubtful; see the notes after them.", "structure": {"cell": {"a": 16.833, "b": 4.456, "c": 12.308, "beta": 120.86}, "sites": [["La", "4i", 0.1215, 0, 0.4545], ["La", "4i", 0.3345, 0, 0.2007], ["Hg", "4i", 0.3797, 0, 0.8313], ["S", "4i", 0.0776, 0, 0.6494], ["S", "4i", 0.263, 0, 0.379], ["S", "4i", 0.3006, 0, 0.9407], ["S", "4i", 0.4647, 0, 0.7311]], "relaxed_in": "r²SCAN+rVV10", "starting_structure": "a calculated one from the Alexandria database"}, "values": {"sites": {"La1": {"Vzz_1e21_V_per_m2": 3.49, "asymmetry": 0.93, "isotope": "139La", "quadrupole_coupling_size_MHz": 17.4, "highest_NQR_line_MHz": 3.38}, "La2": {"Vzz_1e21_V_per_m2": 7.44, "asymmetry": 0.65, "isotope": "139La", "quadrupole_coupling_size_MHz": 37.0, "highest_NQR_line_MHz": 7.58}, "Hg": {"Vzz_1e21_V_per_m2": -68.6, "asymmetry": 0.0, "Vzz_axis": "towards a neighbouring S", "isotope": "201Hg", "quadrupole_coupling_size_MHz": 642, "highest_NQR_line_MHz": 321}, "S1": {"Vzz_1e21_V_per_m2": 0.7, "asymmetry": 0.57, "isotope": "33S", "quadrupole_coupling_size_MHz": 1.17, "highest_NQR_line_MHz": 0.615}, "S2": {"Vzz_1e21_V_per_m2": 1.2, "asymmetry": 0.87, "isotope": "33S", "quadrupole_coupling_size_MHz": 2.01, "highest_NQR_line_MHz": 1.13}, "S3": {"Vzz_1e21_V_per_m2": 13.4, "asymmetry": 0.15, "isotope": "33S", "quadrupole_coupling_size_MHz": 22.5, "highest_NQR_line_MHz": 11.3}, "S4": {"Vzz_1e21_V_per_m2": 14.4, "asymmetry": 0.06, "isotope": "33S", "quadrupole_coupling_size_MHz": 24.1, "highest_NQR_line_MHz": 12.1}}}, "ground_state": {"method": "r²SCAN+rVV10", "program": "dft", "energy_above_hull_meV_per_atom": 40, "magnetic_order": "none"}, "notes_on_the_results": {"notes": ["Where the asymmetry is near 1, Vzz's sign and axis say little."]}, "run_times": {"this_property": ["r²SCAN+rVV10 single point with electric field gradients (14 atoms, 108 k-points): 52 s on 4 vCPUs (Intel Xeon)."]}}